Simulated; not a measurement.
{"formula": "La4Au3O4Cl", "space_group": "Amm2", "property": "Bader charges", "method": {"name": "r²SCAN, with Bader's analysis of the density", "program": "our DFT code", "known_error": "In our tests on over 100 crystals, our DFT code's and VASP's mean charges of an element differed by 0.01 e in the median, and by about 0.3 e at most, in perchlorates, where our DFT code's match a calculation with all the electrons."}, "notes": ["Sites are numbered by element in the order of the structure's list, and are given only where an element's atoms differ by 0.05 e or more.", "A Bader charge is not an oxidation state: in a salt it's usually smaller, and in an alloy it also counts how the atoms share the space.", "Our own script averages the atoms' charges, and gives any maximum of the density on a bond between two like atoms of a non-metal or metalloid to those atoms.", "The values leave out spin–orbit coupling.", "The remaining notes are on the crystal's structure and ground state.", "In our tests on compounds of Rh, Ir, Pd, Pt or Au with oxygen or a halogen, the gap in r²SCAN was typically 30 to 50% narrower than HSE06's, which may itself be too wide.", "With spin–orbit coupling a gap in r²SCAN is usually too narrow, so it needn't be nearer the real one than the gap without."], "structure": {"cell": {"a": 4.101, "b": 8.195, "c": 14.738}, "sites": [["La", "2a", 0, 0, 0], ["La", "2a", 0, 0, 0.4864], ["La", "4e", 0.5, 0.2452, 0.6577], ["Au", "2a", 0, 0, 0.7812], ["Au", "4e", 0.5, 0.2119, 0.8761], ["O", "2b", 0.5, 0, 0.0813], ["O", "2b", 0.5, 0, 0.5695], ["O", "4d", 0, 0.2441, 0.576], ["Cl", "2a", 0, 0, 0.2592]], "relaxed_in": "r²SCAN", "starting_structure": "a calculated one, made by putting other elements into a structure from the Materials Project or the Crystallography Open Database and relaxing it with the learned potential PET-OMat"}, "values": {"mean_charges_e": {"La": 2.04, "Au": -0.67, "O": -1.34, "Cl": -0.79}, "charges_of_unlike_sites_e": {"La1": 2.0, "La2": 2.06, "La3": 2.06}, "mean_basin_volumes_Å3": {"La": 19.4, "Au": 29.7, "O": 13.3, "Cl": 28.0}}, "ground_state": {"method": "r²SCAN", "program": "our DFT code", "energy_above_hull_meV_per_atom": 30, "magnetic_order": "none"}, "run_times": {"this_property": ["Our DFT code, r²SCAN single point with Bader charges (12 atoms, 168 k-points): 41 s on 4 vCPUs (Intel Xeon)."]}}